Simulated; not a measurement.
{"formula": "NiSO4·H2O", "space_group": "C2/c", "property": "relaxed structure and ground state", "method": {"name": "r²SCAN+D3", "program": "dft", "in_general": "The crystal is relaxed with density functional theory in a plane-wave PAW code, using r²SCAN+D3, with spin. That is r²SCAN, a meta-GGA functional, with the D3(BJ) correction for dispersion forces. DFT starts from a learned potential's guess (PET-MAD or PET-OMat) where that lies near the starting structure, and from the starting structure too where the guess goes far. A few collinear magnetic orders are tried wherever a moment survives, and the relaxation keeps the starting symmetry unless such an order lowers it. All this is at 0 K, for perfectly ordered crystals, without zero-point energy, spin–orbit coupling or a Hubbard U. D3 adds an attraction between pairs of atoms, whose strength goes by their elements and their numbers of neighbours. It is used with Becke–Johnson damping and without its three-body term. D4 has one, but its pair terms differ too, since they depend on charges and have other fitted numbers. In the binding between layers, chains or molecules, that difference outweighed the triples in about half of 38 crystals that we compared. For some elements the pairs' strength can change abruptly with the number of neighbours, which put steps of up to 75 meV per atom in the energies of their measured crystals as we scaled the cells. Such steps turned up with Cr, Mn, Fe, Co, Ni, Ge, Mo, Tc, Ru, Pd, In, Sn, W, Re, Tl and Pb, though seldom with some of them."}, "notes": ["The dispersion term of r²SCAN+D3 can change abruptly with an atom's number of neighbours. As we scaled measured crystals' cells, this put steps of up to 15 meV per atom in the energies of some with Ni. We didn't check this crystal or its elements' references for such a step. One could make its cell and energy wrong."], "values": {"volume_Å3_per_atom": 9.34, "density_g_per_cm3": 3.41, "formation_energy_eV_per_atom": -1.352, "band_gap_eV": 3.26, "least_direct_gap_eV": 3.28, "magnetic_order": "antiferromagnetic", "net_spin_moment_μB_per_formula_unit": 0.0, "largest_atomic_spin_moment_μB": 1.69}, "structure": {"cell": {"a": 6.741, "b": 7.627, "c": 7.356, "beta": 117.22}, "sites": [["Ni", "4c", 0.25, 0.25, 0], ["H", "8f", 0.087, 0.0443, 0.703], ["S", "4e", 0, 0.4089, 0.25], ["O", "4e", 0, 0.8799, 0.25], ["O", "8f", 0.0142, 0.2994, 0.0922], ["O", "8f", 0.2021, 0.4773, 0.8427]], "relaxed_in": "r²SCAN+D3", "starting_structure": "a measured one from the Crystallography Open Database", "before_relaxation": {"space_group": "C2/c", "cell": {"a": 6.804, "b": 7.618, "c": 7.399, "beta": 117.01}, "sites": [["Ni", "4c", 0.25, 0.25, 0], ["H", "8f", 0.065, 0.055, 0.706], ["S", "4e", 0, 0.4076, 0.25], ["O", "4e", 0, 0.8806, 0.25], ["O", "8f", 0.0178, 0.2977, 0.0953], ["O", "8f", 0.1995, 0.4789, 0.8445]]}}, "measured": ["Measured at 113 K: a = 6.804 Å, b = 7.618 Å, c = 7.399 Å and β = 117.01° (Talla et al., American Mineralogist 105, 1472, 2020; COD 9017870). The relaxed volume is 1.6% smaller. In the measured cell, the relaxed fractional coordinates put every atom but H within 0.03 Å of its measured place, and every H within 0.18 Å. A measured place of H is often rough, above all where it was found with X-rays, which hardly see H and put it too near the atom that it is bonded to."], "notes_on_the_results": {"notes": ["Relaxed NiSO₄·H₂O: space group C2/c, 18 atoms in the primitive cell, 9.34 Å³ per atom, 3.41 g/cm³", "Neighbours: Ni has 6 O (4 at 2.03 and 2 at 2.09 Å) [NiO₆ octahedron, angles 85 to 95°]. H has 1 O at 0.99 Å, and faces 1 O at 1.68 Å (O–H···O 159°). S has 4 O (2 at 1.47 and 2 at 1.49 Å). O1 has 2 H at 0.99 Å (109° apart) and 2 Ni at 2.09 Å (Ni–O–Ni 123°). O2 has 1 S at 1.47 Å and 1 Ni at 2.03 Å (S–O–Ni 136°). O3 has 1 S at 1.49 Å and 1 Ni at 2.03 Å (S–O–Ni 129°). The shortest Ni–Ni distance is 3.68 Å.", "DFT ends in this structure both from the starting structure and from a learned potential's guess.", "Formation energy: −1.352 eV per atom, from ferromagnetic fcc Ni (space group Fm-3m), H₂ molecules, orthorhombic S₈ (space group Fddd) and O₂ molecules.", "Magnetism: antiferromagnetic, with no net moment. Spins are opposed in all of the Ni–Ni pairs at 3.68 Å and in all at 5.09 Å. The spins form alternating (100) layers, 3.0 Å apart. The moments within atomic spheres, whose radii are about 0.4 of each atom's shortest bond and so grow with it, are Ni ±1.69, O2 ±0.03 μB.", "This is the lowest state found from ten collinear starts. On the structure relaxed from parallel spins, rougher runs with fewer k-points give the states these energies in meV per Ni, by the share of Ni–Ni pairs that are opposed: this order (all at 3.68 Å and all at 5.09 Å), −4.3; all at 3.68 Å and half at 5.09 Å, −3.7; half at 3.68 Å and all at 5.09 Å, −2.7; all at 3.68 Å and none at 5.09 Å, −2.2; parallel, 0. With the full k-points, and relaxed only where that promised a gain, this state lies 4.3 meV per Ni below parallel spins. Relaxing this order promised next to no gain, so its structure is the one to which the parallel start relaxed. The list leaves out further states, from −1.9 up.", "Band gap (r²SCAN+D3): 3.26 eV, indirect. The least direct gap is 3.28 eV. That is in the zone of the magnetic cell, which is twice as large as the crystal's primitive cell and folds its bands."]}, "run_times": {"this_calculation": ["r²SCAN+D3 single point, 9 runs: from 8 s (18 atoms, 36 k-points, light settings) to 24 s (18 atoms, 63 k-points, spin-polarised) on 4 vCPUs (Intel Xeon), summing to 2.1 min.", "r²SCAN+D3 single point, 9 runs (spin-polarised): from 7 s (36 atoms, 24 k-points, light settings) to 23 s (36 atoms, 120 k-points) on 16 vCPUs, summing to 2.0 min.", "r²SCAN+D3 relaxation, 2 runs (18 atoms, spin-polarised, 8 steps): 13 s (36 k-points) and 30 s (63 k-points) on 16 vCPUs (Intel Xeon).", "r²SCAN+D3 single point with band energies, 2 runs (36 atoms, 120 k-points, spin-polarised): 27 s (bands at 41 k-points) and 48 s (bands at 75 k-points) on 16 vCPUs.", "s-dftd3, D3 dispersion energies at several volumes (18 atoms): 1 s on 4 vCPUs (AMD EPYC).", "Together these used 73 vCPU-minutes."]}}